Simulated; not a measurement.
{"formula": "Zn2NpI8", "space_group": "C2/m", "property": "orbital make-up of the electronic states", "method": {"name": "r²SCAN+rVV10, with Löwdin's projections of the states", "program": "our DFT code", "known_error": "In our tests on 61 crystals, our DFT code and VASP agreed within 0.05 eV on a centre and 1 point on a share nine times in ten, but another choice of orbitals often changes a share by 10 to 60% of itself, and typically moves a centre by 0.1 eV, or by 0.3 for an early metal's d and 0.7 for a metal's p."}, "notes": ["Our DFT code projects the states on free atoms' orbitals, made orthogonal by Löwdin's method, and our own script averages over energy, so counts and shares are approximate.", "A shell's centre is the mean energy of the middle 80% of its filled states, over all its element's atoms, and its marks are the means around their 10% and 90% points. Its count includes its share of the bonds, so a formally empty shell has one too.", "In our tests against measurement (in arXiv:1505.05245 and arXiv:2007.11150), r²SCAN put the d states of Zn and Cd 1.6 to 3.2 eV too high.", "In reality the 5f states of Np are much changed by spin–orbit coupling and by correlation, which are left out, so their figures are only a rough guide.", "The shares of the highest filled and the lowest empty state are means over any states that are degenerate with them. Those within 0.3 eV can differ, since a flatter band nearby can outweigh that state.", "The rest of the states lies in shells that aren't named, such as most elements' outer s, or in no orbital, as between the atoms. Most metals' empty p shells aren't projected on, so their neighbours' counts and shares take in part of that weight.", "The d shell of Np is wide enough to take in part of the neighbours' states, so its weight in the filled states can be too high.", "These states are calculated without spin–orbit coupling, which would split I 5p.", "The remaining notes are on the crystal's structure and ground state.", "A partly filled 5f shell has several states in r²SCAN, and a calculation can end in one that is up to 0.1 eV per atom above the lowest, with another gap and another ranking of the magnetic orders.", "The ground state's moments on neptunium are the spins alone, without the orbital moments that spin–orbit coupling brings. The real moments on neptunium, and their order, may be quite different, or they may vanish.", "r²SCAN puts the filled 5f levels of neptunium too high and the empty ones too low, so the real gap may be much wider than r²SCAN's, as it was by 1.5 to 2 eV in our tests of three dioxides.", "r²SCAN+rVV10 can choose the wrong magnetic order, or give one to a crystal that really has none."], "caution": "The crystal's structure or ground state is in some doubt; see the notes after the results.", "values": {"filled_shells": {"Zn 3d": {"electrons_per_atom": 10.0, "centre_eV": -6.49, "lower_mark_eV": -6.5, "upper_mark_eV": -6.4}, "Np 6d": {"electrons_per_atom": 2.3, "centre_eV": null, "lower_mark_eV": null, "upper_mark_eV": -1.4}, "Np 5f": {"electrons_per_atom": 4.0, "centre_eV": -1.25, "lower_mark_eV": -2.0, "upper_mark_eV": -0.6}, "I 5p": {"electrons_per_atom": 5.3, "centre_eV": -1.75, "lower_mark_eV": -3.5, "upper_mark_eV": -0.3}}, "shares_within_0.3_eV_of_the_valence_band_top_percent": {"I 5p": 94, "Np 5f": 3, "Np 6d": 1, "Zn 3d": 1, "the rest": 1}, "shares_within_0.3_eV_of_the_conduction_band_bottom_percent": {"Np 5f": 78, "I 5p": 21, "the rest": 2}, "shares_of_the_highest_filled_state_percent": {"I 5p": 98, "Np 5f": 1, "Zn 3d": 1, "the rest": 1}, "shares_of_the_lowest_empty_state_percent": {"Np 5f": 82, "I 5p": 17, "the rest": 1}}, "structure": {"cell": {"a": 14.69, "b": 8.608, "c": 6.902, "beta": 91.46}, "sites": [["Zn", "4i", 0.179, 0, 0.6235], ["Np", "2a", 0, 0, 0], ["I", "4i", 0.1749, 0, 0.2385], ["I", "4i", 0.3422, 0, 0.7341], ["I", "8j", 0.0824, 0.2422, 0.7451]], "relaxed_in": "r²SCAN+rVV10", "starting_structure": "a calculated one from the Alexandria database"}, "ground_state": {"method": "r²SCAN+rVV10", "program": "our DFT code", "energy_above_hull_meV_per_atom": 54, "magnetic_order": "antiferromagnetic", "kind_of_order_is_decided_in_this_method": false}, "notes_on_the_results": {"notes": ["Part of Np 6d lies far down, among the s bands, which pull its lower mark down to −12.3 eV, and can pull its centre too, which comes out at −3.79 eV, so neither is given as a value.", "Energies are from the valence-band top, and states are counted down to −12 eV, or −17 for Zn 3d, Np 6d and I 5p. A shell may have gaps between its marks, so its centre is a mean and needn't be a level. Weight in a distant band can pull a mark far out, and the centre too.", "The remaining notes are on the crystal's structure and ground state.", "The crystal's relaxation moved far from the starting structure.", "The ground state's band edges weren't searched for again with spin–orbit coupling, so its gap with that may be too wide.", "Its orders lie further apart than couplings of spins could put them, mostly by their fillings of the 5f orbitals, so the order is in doubt."]}, "run_times": {"this_property": ["Our DFT code, r²SCAN+rVV10 single point with density of states (22 atoms, 36 k-points, 288-point k-mesh for the density of states, spin-polarised): 21 min on 16 vCPUs (Intel Xeon)."]}}